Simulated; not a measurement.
{"formula": "Sr3BiN", "space_group": "Pm-3m", "property": "dielectric response", "method": {"name": "r²SCAN perturbation theory for the field, and r²SCAN+rVV10 finite displacements for the vibrations, at 0 K", "program": "dft", "known_error": "In our tests against measurements, in r²SCAN, electronic permittivities of main-group and closed-shell compounds were typically 4% too high (65 crystals), and static ones from 20 to 40 were 16% off (20, mostly measured at room temperature)."}, "notes": ["In our tests on crystals that have gaps under 1.5 eV and no Pb or Bi, the electronic permittivity was up to 40% off.", "The indices and the reflectance, at normal incidence, hold well below the gap and above the vibrations, and the polarisability is by Clausius and Mossotti's relation.", "Tensors have x along a and y in the plane of a and b, and a Born tensor is that of the atom at its site's listed position, with a row for each direction of the field.", "The listed frequencies are harmonic, at Γ and transverse, with each degenerate set given once. Stability away from Γ wasn't calculated.", "The remaining notes are on the crystal's structure and ground state.", "The ground state's two gaps alone don't show whether spin–orbit coupling has inverted the bands.", "Without spin–orbit coupling, the gap in r²SCAN+rVV10 of a compound of Pb, Bi or Po can be far wider than the real one, as it is in PbTe and Bi₂Te₃.", "With spin–orbit coupling a gap in r²SCAN+rVV10 is usually too narrow, unless the bands are inverted, so it needn't be nearer the real one than the gap without."], "caution": "Some of these results are doubtful; see the notes after them.", "values": {"static_permittivity": 27.9, "electronic_permittivity": 9.27, "ionic_permittivity": 18.7, "refractive_index": 3.05, "principal_refractive_indices": [3.045, 3.045, 3.045], "birefringence": 0.0, "reflectance_below_the_gap": 0.256, "electronic_polarisability_Å3_per_formula_unit": 24.6, "static_permittivity_tensor": [[27.9, 0, 0], [0, 27.9, 0], [0, 0, 27.9]], "electronic_permittivity_tensor": [[9.27, 0, 0], [0, 9.27, 0], [0, 0, 9.27]], "born_charges_e": [{"site": "Sr", "mean": 2.51, "tensor": [[2.47, 0, 0], [0, 2.52, 0], [0, 0, 2.52]]}, {"site": "Bi", "mean": -3.1}, {"site": "N", "mean": -4.42}], "infrared_active_frequencies_cm-1": [74, 160, 242], "permittivity_that_each_adds": [9.67, 0.03, 8.96], "other_optical_frequencies_cm-1": [83], "highest_polar_longitudinal_frequency_cm-1": 345}, "structure": {"cell": {"a": 5.199}, "sites": [["Sr", "3c", 0, 0.5, 0.5], ["Bi", "1a", 0, 0, 0], ["N", "1b", 0.5, 0.5, 0.5]], "relaxed_in": "r²SCAN+rVV10", "starting_structure": "a calculated one from the Materials Project"}, "ground_state": {"method": "r²SCAN+rVV10", "program": "dft", "energy_above_hull_meV_per_atom": 0, "magnetic_order": "none"}, "notes_on_the_results": {"notes": ["Of the 18.7 that the ions add to the mean permittivity, 9.67 comes from the vibration at 74 cm⁻¹ (kinetic energy 57% Bi and 43% Sr) and 8.96 from that at 242 cm⁻¹ (97% N). The polar vibrations' mean frequency, weighted by what each adds and taken over inverse squares, is 99 cm⁻¹.", "The lowest optical vibration's kinetic energy is 57% Bi and 43% Sr, and the highest one's 97% N.", "Spin–orbit coupling may invert the bands, and these values, which leave it out, could then be far off.", "The structure's symmetry forbids piezoelectricity.", "The remaining notes are on the crystal's structure and ground state.", "Learned potentials relaxed some other structures of this formula and put them higher, and DFT didn't calculate them, so one may still be lower."]}, "run_times": {"this_property": ["r²SCAN+rVV10 finite-difference Γ-point phonons with their ground state (5 atoms, 256 k-points): 32 s on 16 vCPUs (AMD EPYC).", "r²SCAN DFPT permittivity and Born charges with their ground state (5 atoms, 256 k-points, 1,960-point k-mesh for the field's response in a reduced basis): 5.4 min on 4 vCPUs (AMD EPYC).", "Together these used 30 vCPU-minutes."]}}